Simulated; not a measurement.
{"formula": "Mg5Pd6Pt", "space_group": "Immm", "property": "orbital make-up of the electronic states", "method": {"name": "r²SCAN, with Löwdin's projections of the states", "program": "our DFT code", "known_error": "In our tests on 61 crystals, our DFT code and VASP agreed within 0.05 eV on a centre and 1 point on a share nine times in ten, but another choice of orbitals often changes a share by 10 to 60% of itself, and typically moves a centre by 0.1 eV, or by 0.3 for an early metal's d and 0.7 for a metal's p."}, "notes": ["Our DFT code projects the states on free atoms' orbitals, made orthogonal by Löwdin's method, and our own script averages over energy, so counts and shares are approximate.", "A shell's centre is the mean energy of the middle 80% of its filled states, over all its element's atoms, and its marks are the means around their 10% and 90% points. Its count includes its share of the bonds, so a formally empty shell has one too.", "Energies are from the Fermi level, and states are counted down to −12 eV. A shell may have gaps between its marks, so its centre is a mean and needn't be a level. Weight in a distant band can pull a mark far out, and the centre too.", "Densities of states are of both spins, and are converged to about 5%, except beside narrow peaks and in dips. Those at the Fermi level are averaged over about 0.1 eV, so beside a steep edge they take in its tail.", "These states are calculated without spin–orbit coupling, which would split Pt 5d."], "caution": "Some of these results are doubtful; see the notes after them.", "structure": {"cell": {"a": 4.21, "b": 7.059, "c": 12.496}, "sites": [["Mg", "2a", 0, 0, 0], ["Mg", "4i", 0, 0, 0.3518], ["Mg", "4j", 0.5, 0, 0.1738], ["Pd", "4h", 0, 0.2728, 0.5], ["Pd", "8l", 0, 0.2386, 0.1683], ["Pt", "2d", 0.5, 0, 0.5]], "relaxed_in": "r²SCAN", "starting_structure": "a calculated one from the Alexandria database"}, "values": {"filled_shells": {"Pd 4d": {"electrons_per_atom": 9.6, "centre_eV": -2.97, "lower_mark_eV": -4.4, "upper_mark_eV": -1.5}, "Pt 5d": {"electrons_per_atom": 9.3, "centre_eV": -2.62, "lower_mark_eV": -4.5, "upper_mark_eV": -0.8}}, "states_at_the_fermi_level_per_eV_per_atom": 0.26, "mean_states_per_eV_per_atom_in_ranges_from_the_fermi_level": {"−1.5 to 0 eV": 0.59, "−0.3 to 0 eV": 0.29, "0 to 0.3 eV": 0.25, "0 to 1.5 eV": 0.29}, "shares_at_the_fermi_level_percent": {"Pd 4d": 25, "Pt 5d": 13, "the rest": 62}, "states_at_the_fermi_level_per_eV_per_atom_of_its_element": {"Pd 4d": 0.13, "Pt 5d": 0.42}}, "ground_state": {"method": "r²SCAN", "program": "our DFT code", "energy_above_hull_meV_per_atom": 27, "magnetic_order": "none"}, "notes_on_the_results": {"notes": ["Within 1.5 eV of the Fermi level the density of states, per eV and atom and averaged over about 0.1 eV, is highest (0.98) at −1.15 eV. Within 1.5 eV of the Fermi level it is lowest (0.21) at +0.50 eV.", "The rest of the states lies in shells that aren't named, such as most elements' outer s, or in no orbital, as between the atoms. At the Fermi level it is so large that the named shells are a poor description. Most metals' empty p shells aren't projected on, so their neighbours' counts and shares take in part of that weight."]}, "run_times": {"this_property": ["Our DFT code, r²SCAN single point with density of states (12 atoms, 9×9×9 k-mesh, 17×17×17 k-mesh for the density of states): 47 s on 16 vCPUs (AMD EPYC)."]}}